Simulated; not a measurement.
{"formula": "Ti2Pd2AlSb", "space_group": "I-42d", "property": "point defect", "of": {"defect": "Te on Sb's site"}, "method": {"name": "r²SCAN supercell at one k-point, searched from several starting structures in PBEsol, corrected for its size, and set against HSE06's band edges", "program": "VASP 6.6.1, with our DFT code for the band edges and the permittivity, and pydefect 0.10.1 for the correction"}, "notes": ["Charges from +1 to −1 were calculated, in a supercell of 60 atoms whose images lie 11.4 Å apart. There, at one mean-value k-point, away from Γ, VASP relaxed ten defect structures with PBEsol, and then, with r²SCAN, the best at each charge that the defect held. A relaxation stops, often at its first step in the second functional, once it is predicted to gain under 4 meV more in the first or 8 meV in the second, and that gain is counted. One that runs out of steps may have up to 50 meV left. The size correction (after Kumagai and Oba) uses a static permittivity of 27 to 28 by axis.", "Only the nearest neighbours are listed, so longer bonds may be left out.", "The remaining notes are on the crystal's structure and ground state.", "In an intermetallic compound, boride, carbide or silicide of a transition metal, the gap in r²SCAN can be too wide as well as too narrow."], "caution": "Some of these results are doubtful; see the notes after them.", "values": {"host_band_gap_eV": 0.86, "stable_charges": [1, 0], "further_charges_may_be_stable": true, "transition_levels": [{"charges": "+1/0", "above_valence_band_eV": 0.85, "below_conduction_band_eV": 0.02, "kind": "shallow donor"}], "formation_energy_with_fermi_level_at_valence_band_top_eV": {"+1": 0.21, "0": 1.06}, "formation_energy_with_fermi_level_in_mid_gap_eV": 0.64, "growth_for_these_energies": {"favours_the_defect": "most", "chemical_potentials_from_elements_at_0_K_eV": {"Te": -1.12, "Sb": -0.69}, "in_equilibrium_with": ["the phases into which the crystal would decompose, in its place", "solid PdAl from the Materials Project", "solid Pd₂TiAl from the Materials Project", "solid Ti₁₀PdSb₅ (structure by analogy)", "solid Ti₃Pd₄Sb₄ from OQMD", "solid Ti₅Te₄ from the Materials Project"]}}, "structure": {"cell": {"a": 6.075, "c": 12.145}, "sites": [["Ti", "8c", 0, 0, 0.2448], ["Pd", "8d", 0.2383, 0.25, 0.125], ["Al", "4a", 0, 0, 0], ["Sb", "4b", 0, 0, 0.5]], "relaxed_in": "r²SCAN", "starting_structure": "a calculated one from the Open Quantum Materials Database"}, "ground_state": {"method": "r²SCAN", "program": "our DFT code", "energy_above_hull_meV_per_atom": 59, "magnetic_order": "none"}, "notes_on_the_results": {"notes": ["Aligned by the mean electrostatic potential, HSE06's valence-band top lies 0.18 eV below r²SCAN's, and its conduction-band bottom level with r²SCAN's, whose gap is 0.68 eV with the supercell's settings. These values leave out spin–orbit coupling, which narrows the ground state's gap by 0.03 eV. Unless it is said below, a deep level stays put while those edges move, so its depth changes by that edge's shift.", "The level (+1/0) is shallow: no deeper state of its electron was found by a search that began in PBEsol, and a hydrogen-like model with a calculated band mass of 0.97 free-electron masses binds it by roughly 0.018 eV.", "At a charge of +1, it has 4 Pd at 2.67 Å and 6 Ti at 3.06 to 3.12 Å, where Sb had 4 Pd at 2.67 Å and 6 Ti at 3.04 to 3.10 Å.", "These energies put the crystal 59 meV per atom above its competing phases of other formulas, so it is taken as level with them, which narrows the chemical potentials' range or fixes them.", "This method can miss carriers that trap themselves on low-spin Co in its oxides, so it may miss one on Pd here, and a shallow level may in truth be deep. At a charge of −1 the extra electrons spread widely from each of the search's usual starting structures that settled in PBEsol, whose conduction band lies too low. So four distorted starting structures were relaxed again at a k-point where that band lies 0.13 eV higher. None gave a settled structure with those electrons localised in the gap. A DX centre isn't ruled out.", "No growth is in equilibrium with so unstable a crystal. Its own atoms' chemical potentials are on average 0.06 eV higher than those that are used, and one element's may be many times that, which would shift the formation energies, but not the levels."], "on_the_method": {"known_error": "Twenty donors' levels were 0.15 eV from measured ones on average, but the seven deeper than 0.1 eV were 0.4 off and the worst 1.4; formation energies were 0.5 eV off for Schottky and Frenkel pairs, nearly all in halides, and a like calculation of neutral oxygen vacancies was 0.8 eV off."}}, "run_times": {"this_property": ["Our DFT code, r²SCAN single point (12 atoms, 75 k-points): 6 s on 4 vCPUs (AMD EPYC).", "Our DFT code, HSE06 single point with band energies (12 atoms, 75 k-points, bands at 2 k-points): 3.9 min on 16 vCPUs (Intel Xeon).", "Our DFT code, r²SCAN single point with band energies (12 atoms, 75 k-points, bands at 4 k-points): 15 s on 4 vCPUs (Intel Xeon).", "Our DFT code, r²SCAN DFPT Γ-point phonons, permittivity and Born charges with their ground state (12 atoms, 200 k-points, further k-points of its own for the field's response): 2.5 min on 16 vCPUs (Intel Xeon).", "pydefect, finite-size charge corrections, 9 runs: 2 s each on 4 vCPUs (AMD EPYC), summing to 18 s.", "Its runs, timed or not, include those on the perfect crystal, and any on an element, but not those behind its hull of competing phases."]}}